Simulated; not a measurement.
{"material": "amorphous Zn₀.₈Ta₀.₂O₁.₃ on InSb", "family": "amorphous insulators on silicon, germanium and other cubic channels", "design": {"channel": "InSb", "host": "Zn", "guest": "Ta", "share": 0.2, "nitrogen": 0}, "what": "one periodic stack of amorphous Zn₀.₈Ta₀.₂O₁.₃ and InSb(001), with two interfaces", "formula": "In48Ta18Zn72O129Sb40", "method": "A stack is periodic, with two abrupt interfaces on InSb(001), and has no native oxide, interlayer, hydrogen or fixed charge. Both of the channel's faces end in In. The insulator has just enough extra anions to take the electrons of the faces' cut bonds. The insulator was melted and quenched between the faces by the learned potential PET-MAD, with every mass set to 25 u, under restraints that keep the channel whole, its back bonds free of anions, the anions apart and the film unpolarised. Then r²SCAN relaxed it for up to about eight steps at one k-point, with the channel's inner planes held, and lined up the two sides by the potentials at their atoms. The insulator's edges are medians over 6 cells of the glass alone, which PET-MAD quenched and r²SCAN relaxed. They are from PBE0 with 1/ε∞ of exact exchange, in one snapshot of PET-MAD's zero-point and 300 K vibrations. The channel's edges are HSE06's at r²SCAN's lattice, with the valence edge raised as spin–orbit coupling raises r²SCAN's. The code is our DFT code, but for the channel's lattice and spin–orbit shift and the glass's ε∞, which are VASP's.", "check_against_measurements": {"summary": "This method failed its check, against internal photoemission from one group on 12 channels and photoemission from seven groups on silicon. Between channels, a change in the insulator's conduction edge over the channel's valence edge was 0.68 eV off (root mean square), where 0.5 was allowed and predicting no change gives 0.70. A change of insulator was 0.69 eV off for electrons, against 0.64, and 0.87 for holes, against 0.92. Without silica, both were about twice as far off as predicting no change. Against internal photoemission, the conduction edges of insulators other than silica lay 0.5 eV too low on silicon, on average, and 0.5 eV too high on germanium. Barriers for holes were 0.7 eV too high on average, and Al₂O₃'s and HfO₂'s on silicon 0.9 to 2.3 eV too high. Nine of the alloy channels weren't compared, SiGe among them. The channel's gap, which the barrier for electrons subtracts, is unchecked, as are the density, the permittivity and the bonds.", "properties": {}}, "caveats": ["The potential feels no long-range field, and it sets where the ions near the interface end up, and so the interface's dipole. Melting eight pairs again in r²SCAN moved their mean barriers by up to 0.7 eV, and the standard errors leave that out.", "A stack has a gap if r²SCAN gives it over 0.3 eV at its one k-point. The others are averaged in, and the mean is unsound if they are the majority.", "By our own rule, a cell is partly crystallised if its cations' strongest Bragg peak is over half a perfect crystal's. Glassy ones have 0.15 to 0.4 of it, and some lie between.", "The hybrid's gaps of these glasses can miss those of real films by about 2 eV either way. Silica's is 9.9 eV against a measured 8.9 (Afanas'ev and Stesmans, 2000)."], "caution": "Some of these results are doubtful; see the notes after them.", "this_stack": {"electron_barrier_ev": 1.272, "hole_barrier_ev": 2.977, "r2scan_gap_at_one_k_point_ev": 0.88}, "mean_of_all_stacks": {"electron_barrier_ev": 1.442, "hole_barrier_ev": 2.807, "percent_with_a_gap": 100.0}, "partly_crystallised": false, "strongest_bragg_peak_of_the_cations": 0.151, "mean_atom_of_the_channel_faces": {"bonds_to_insulator_anions": 2.438, "bonds_to_insulator_cations": 0.5, "bonds_along_the_face": 0.0, "share_with_under_four_bonds": 0.0}, "largest_force_left_ev_angstrom": 0.253, "quench_ps": 15.0, "structure_from_learned_potential": {"lattice_angstrom": [[13.113, 0.0, 0.0], [0.0, 13.113, 0.0], [0.0, 0.0, 34.867]], "sites_fractional": [["In", 0.0251, 0.0392, 0.4558], ["In", 0.2563, 0.2606, 0.4794], ["In", 0.9932, 0.5058, 0.464], ["In", 0.2163, 0.7086, 0.4659], ["In", 0.5234, 0.0076, 0.4892], ["In", 0.7292, 0.2117, 0.471], ["In", 0.5688, 0.5223, 0.4807], ["In", 0.7589, 0.7602, 0.4609], ["Sb", 0.1365, 0.3806, 0.4222], ["Sb", 0.3789, 0.1188, 0.4335], ["Sb", 0.1259, 0.871, 0.4213], ["Sb", 0.389, 0.6149, 0.4305], ["Sb", 0.625, 0.3677, 0.4267], ["Sb", 0.8688, 0.1333, 0.4159], ["Sb", 0.6159, 0.8869, 0.4264], ["Sb", 0.8682, 0.621, 0.4156], ["In", 0.01, 0.2619, 0.3756], ["In", 0.2576, 0.0036, 0.3788], ["In", 0.9991, 0.7511, 0.3746], ["In", 0.2576, 0.5045, 0.377], ["In", 0.4911, 0.2423, 0.3795], ["In", 0.7458, 0.9962, 0.3751], ["In", 0.4963, 0.7499, 0.3789], ["In", 0.7429, 0.4896, 0.3746], ["Sb", 0.125, 0.125, 0.3291], ["Sb", 0.375, 0.375, 0.3291], ["Sb", 0.125, 0.625, 0.3291], ["Sb", 0.375, 0.875, 0.3291], ["Sb", 0.625, 0.125, 0.3291], ["Sb", 0.875, 0.375, 0.3291], ["Sb", 0.625, 0.625, 0.3291], ["Sb", 0.875, 0.875, 0.3291], ["In", 0.0, 0.0, 0.2821], ["In", 0.25, 0.25, 0.2821], ["In", 0.0, 0.5, 0.2821], ["In", 0.25, 0.75, 0.2821], ["In", 0.5, 0.0, 0.2821], ["In", 0.75, 0.25, 0.2821], ["In", 0.5, 0.5, 0.2821], ["In", 0.75, 0.75, 0.2821], ["Sb", 0.125, 0.375, 0.2351], ["Sb", 0.375, 0.125, 0.2351], ["Sb", 0.125, 0.875, 0.2351], ["Sb", 0.375, 0.625, 0.2351], ["Sb", 0.625, 0.375, 0.2351], ["Sb", 0.875, 0.125, 0.2351], ["Sb", 0.625, 0.875, 0.2351], ["Sb", 0.875, 0.625, 0.2351], ["In", 0.0, 0.25, 0.188], ["In", 0.25, 0.0, 0.188], ["In", 0.0, 0.75, 0.188], ["In", 0.25, 0.5, 0.188], ["In", 0.5, 0.25, 0.188], ["In", 0.75, 0.0, 0.188], ["In", 0.5, 0.75, 0.188], ["In", 0.75, 0.5, 0.188], ["Sb", 0.125, 0.125, 0.141], ["Sb", 0.375, 0.375, 0.141], ["Sb", 0.125, 0.625, 0.141], ["Sb", 0.375, 0.875, 0.141], ["Sb", 0.625, 0.125, 0.141], ["Sb", 0.875, 0.375, 0.141], ["Sb", 0.625, 0.625, 0.141], ["Sb", 0.875, 0.875, 0.141], ["In", 0.0075, 0.991, 0.0896], ["In", 0.2558, 0.2442, 0.0928], ["In", 0.9955, 0.5064, 0.0945], ["In", 0.2448, 0.7565, 0.093], ["In", 0.4973, 0.0015, 0.0946], ["In", 0.7603, 0.24, 0.0955], ["In", 0.5006, 0.5002, 0.0941], ["In", 0.7477, 0.7575, 0.0912], ["Sb", 0.1262, 0.3828, 0.0506], ["Sb", 0.3697, 0.112, 0.0435], ["Sb", 0.1173, 0.8542, 0.0393], ["Sb", 0.38, 0.6336, 0.0474], ["Sb", 0.6408, 0.3769, 0.0544], ["Sb", 0.8716, 0.1208, 0.0425], ["Sb", 0.6374, 0.9033, 0.047], ["Sb", 0.879, 0.6285, 0.0436], ["In", 0.9825, 0.2789, 0.0055], ["In", 0.2634, 0.9611, 0.9937], ["In", 0.9954, 0.6871, 0.9781], ["In", 0.2228, 0.536, 0.0064], ["In", 0.526, 0.2368, 0.0139], ["In", 0.7184, 0.0581, 0.9849], ["In", 0.4916, 0.7894, 0.0085], ["In", 0.7695, 0.4796, 0.0022], ["O", 0.9631, 0.9733, 0.7267], ["Zn", 0.4759, 0.8525, 0.8365], ["Zn", 0.4819, 0.2718, 0.7075], ["O", 0.5363, 0.98, 0.8229], ["O", 0.9145, 0.0205, 0.809], ["O", 0.8921, 0.4295, 0.8035], ["Ta", 0.7108, 0.8105, 0.9473], ["Zn", 0.1618, 0.2752, 0.5649], ["O", 0.5081, 0.5052, 0.5378], ["Zn", 0.2799, 0.3876, 0.7037], ["O", 0.1893, 0.7167, 0.7207], ["O", 0.7331, 0.7945, 0.6481], ["O", 0.9503, 0.385, 0.4993], ["O", 0.6709, 0.0361, 0.595], ["Zn", 0.3838, 0.1441, 0.6563], ["Zn", 0.9174, 0.4117, 0.9274], ["O", 0.5699, 0.8766, 0.534], ["O", 0.2148, 0.6969, 0.8037], ["Zn", 0.1748, 0.8435, 0.6975], ["O", 0.0406, 0.8072, 0.5482], ["O", 0.6038, 0.196, 0.7106], ["Zn", 0.3066, 0.3018, 0.6213], ["O", 0.1284, 0.1979, 0.8761], ["Zn", 0.5616, 0.0286, 0.6325], ["O", 0.3594, 0.0257, 0.6875], ["O", 0.2279, 0.8095, 0.5114], ["Zn", 0.6234, 0.7252, 0.8662], ["O", 0.7013, 0.526, 0.9534], ["O", 0.843, 0.8797, 0.9367], ["O", 0.8796, 0.2184, 0.8255], ["Zn", 0.6115, 0.9762, 0.8844], ["O", 0.7594, 0.9418, 0.8574], ["Zn", 0.0602, 0.7374, 0.8262], ["Zn", 0.3049, 0.6594, 0.5845], ["O", 0.438, 0.3594, 0.9919], ["Zn", 0.1231, 0.2353, 0.6625], ["O", 0.7484, 0.7772, 0.5656], ["Zn", 0.5279, 0.5554, 0.6179], ["Ta", 0.9795, 0.3504, 0.7125], ["O", 0.1451, 0.7198, 0.8734], ["O", 0.864, 0.1551, 0.5991], ["Zn", 0.9109, 0.5984, 0.6844], ["O", 0.977, 0.045, 0.8953], ["O", 0.5773, 0.1145, 0.8912], ["Zn", 0.7295, 0.4529, 0.6591], ["O", 0.3555, 0.9097, 0.7571], ["O", 0.7421, 0.7304, 0.9021], ["Zn", 0.94, 0.8158, 0.7436], ["O", 0.8343, 0.1982, 0.5163], ["Ta", 0.9584, 0.0646, 0.6858], ["Zn", 0.7458, 0.2339, 0.699], ["Ta", 0.2579, 0.6155, 0.759], ["O", 0.3876, 0.8729, 0.9738], ["Zn", 0.4894, 0.7626, 0.6276], ["Zn", 0.7817, 0.4051, 0.7627], ["Ta", 0.8627, 0.8929, 0.8239], ["O", 0.1046, 0.6117, 0.4927], ["O", 0.2829, 0.5412, 0.7061], ["Zn", 0.4974, 0.5172, 0.8675], ["O", 0.1334, 0.3606, 0.6934], ["O", 0.5102, 0.1663, 0.6295], ["Ta", 0.1848, 0.8314, 0.5607], ["O", 0.0057, 0.1881, 0.7146], ["O", 0.2876, 0.5504, 0.5456], ["Zn", 0.0377, 0.6441, 0.605], ["Ta", 0.8207, 0.3446, 0.8483], ["O", 0.3995, 0.6225, 0.6224], ["O", 0.999, 0.0229, 0.5159], ["O", 0.8351, 0.9876, 0.5525], ["Zn", 0.129, 0.5905, 0.6975], ["O", 0.8026, 0.829, 0.7814], ["Zn", 0.0669, 0.4344, 0.6297], ["Zn", 0.8915, 0.8202, 0.6553], ["O", 0.273, 0.2967, 0.8168], ["Ta", 0.3809, 0.4404, 0.5387], ["Zn", 0.0559, 0.9542, 0.9279], ["O", 0.121, 0.5487, 0.7573], ["O", 0.8447, 0.3056, 0.729], ["O", 0.928, 0.6324, 0.9247], ["Ta", 0.6081, 0.0534, 0.7291], ["O", 0.3691, 0.1076, 0.855], ["O", 0.1827, 0.0173, 0.9452], ["Zn", 0.4431, 0.8129, 0.9269], ["Zn", 0.0989, 0.2, 0.7601], ["Zn", 0.7898, 0.0461, 0.6286], ["Zn", 0.6085, 0.1335, 0.5571], ["O", 0.144, 0.6235, 0.9637], ["O", 0.2837, 0.1366, 0.6154], ["Ta", 0.0271, 0.4759, 0.7923], ["O", 0.253, 0.178, 0.5345], ["O", 0.012, 0.8447, 0.7899], ["Zn", 0.4485, 0.907, 0.5661], ["Zn", 0.7614, 0.5755, 0.9058], ["Zn", 0.0388, 0.2765, 0.4998], ["O", 0.8304, 0.3806, 0.5796], ["O", 0.9373, 0.8087, 0.8568], ["O", 0.3676, 0.2947, 0.6713], ["O", 0.1695, 0.3658, 0.5209], ["O", 0.6387, 0.2788, 0.5678], ["O", 0.5224, 0.5596, 0.6806], ["Ta", 0.3861, 0.3915, 0.9455], ["O", 0.3336, 0.8147, 0.5771], ["O", 0.2573, 0.4474, 0.9556], ["O", 0.1718, 0.9643, 0.7338], ["Zn", 0.7701, 0.5915, 0.5213], ["Ta", 0.6956, 0.413, 0.567], ["O", 0.9048, 0.7112, 0.6128], ["Zn", 0.9144, 0.7726, 0.9087], ["O", 0.7073, 0.472, 0.7199], ["O", 0.6527, 0.9458, 0.9475], ["Zn", 0.8337, 0.9951, 0.9034], ["O", 0.7182, 0.0717, 0.7607], ["O", 0.0755, 0.0987, 0.6532], ["O", 0.0491, 0.3418, 0.7625], ["O", 0.7398, 0.5657, 0.577], ["O", 0.906, 0.9621, 0.6484], ["Ta", 0.9053, 0.1183, 0.5491], ["Zn", 0.6739, 0.1986, 0.9184], ["O", 0.9464, 0.4875, 0.724], ["O", 0.6232, 0.1824, 0.9722], ["O", 0.8436, 0.4735, 0.8784], ["Zn", 0.3775, 0.628, 0.6781], ["Zn", 0.6556, 0.8436, 0.6887], ["O", 0.8823, 0.3834, 0.9784], ["O", 0.0478, 0.5063, 0.5786], ["O", 0.4793, 0.4012, 0.8376], ["Zn", 0.7026, 0.9206, 0.5613], ["O", 0.0506, 0.8146, 0.9424], ["O", 0.5795, 0.756, 0.8129], ["O", 0.2561, 0.5385, 0.8733], ["Ta", 0.4567, 0.0919, 0.8107], ["O", 0.3205, 0.7288, 0.9138], ["Zn", 0.5959, 0.2799, 0.6246], ["Zn", 0.3492, 0.8968, 0.6514], ["Zn", 0.1442, 0.1478, 0.9275], ["Zn", 0.1363, 0.0833, 0.5311], ["O", 0.561, 0.7355, 0.9553], ["Zn", 0.0548, 0.985, 0.7749], ["O", 0.1733, 0.9755, 0.5697], ["O", 0.3989, 0.3458, 0.7425], ["O", 0.8296, 0.1259, 0.6782], ["O", 0.3129, 0.5092, 0.788], ["Ta", 0.6061, 0.5716, 0.723], ["O", 0.4662, 0.4945, 0.9247], ["Zn", 0.6094, 0.7345, 0.545], ["Zn", 0.928, 0.8911, 0.5301], ["O", 0.7155, 0.3584, 0.8084], ["Zn", 0.4413, 0.4236, 0.7865], ["O", 0.7951, 0.1159, 0.933], ["O", 0.4672, 0.0525, 0.5473], ["O", 0.585, 0.8938, 0.7353], ["O", 0.3857, 0.6986, 0.7569], ["Zn", 0.6615, 0.8036, 0.7716], ["O", 0.7264, 0.3099, 0.6514], ["O", 0.1665, 0.7081, 0.592], ["O", 0.6171, 0.5871, 0.8827], ["O", 0.0401, 0.2184, 0.9552], ["Zn", 0.8577, 0.2845, 0.6235], ["O", 0.4186, 0.7746, 0.6784], ["O", 0.7553, 0.7572, 0.9911], ["Ta", 0.288, 0.6858, 0.863], ["Zn", 0.9267, 0.177, 0.9243], ["Zn", 0.9343, 0.4529, 0.5483], ["O", 0.9096, 0.5784, 0.5168], ["O", 0.1118, 0.1636, 0.4772], ["O", 0.8882, 0.7978, 0.4908], ["O", 0.2299, 0.1728, 0.7286], ["O", 0.0036, 0.5985, 0.8235], ["Zn", 0.4476, 0.1661, 0.8955], ["O", 0.3762, 0.3707, 0.4932], ["Zn", 0.1787, 0.0267, 0.6238], ["O", 0.1607, 0.3217, 0.6167], ["O", 0.044, 0.568, 0.6557], ["Zn", 0.0717, 0.3319, 0.8771], ["Zn", 0.1709, 0.5249, 0.9191], ["Zn", 0.8154, 0.1296, 0.7924], ["O", 0.5355, 0.5381, 0.7673], ["Zn", 0.4491, 0.8223, 0.7293], ["O", 0.6544, 0.6597, 0.498], ["Zn", 0.2889, 0.8213, 0.7898], ["Zn", 0.9758, 0.5646, 0.8767], ["O", 0.3815, 0.3522, 0.5797], ["O", 0.9224, 0.2943, 0.8893], ["O", 0.4766, 0.0746, 0.7508], ["Zn", 0.9888, 0.7014, 0.5135], ["O", 0.7815, 0.5839, 0.6543], ["O", 0.1019, 0.4161, 0.8305], ["O", 0.61, 0.4389, 0.614], ["Zn", 0.2325, 0.1656, 0.8374], ["Zn", 0.5763, 0.5914, 0.9398], ["O", 0.1032, 0.1075, 0.8025], ["Zn", 0.1752, 0.7472, 0.9293], ["O", 0.5936, 0.6875, 0.6014], ["O", 0.6987, 0.447, 0.5152], ["O", 0.205, 0.8959, 0.6489], ["O", 0.3358, 0.8201, 0.8416], ["O", 0.3174, 0.0988, 0.787], ["O", 0.7067, 0.2979, 0.8781], ["Ta", 0.7608, 0.6873, 0.6099], ["Ta", 0.295, 0.0372, 0.7362], ["Zn", 0.5955, 0.3154, 0.8375], ["O", 0.6344, 0.1158, 0.5021], ["O", 0.653, 0.7047, 0.7268], ["O", 0.0494, 0.4557, 0.9063], ["O", 0.6429, 0.0022, 0.6792], ["Zn", 0.4822, 0.6526, 0.7972], ["Zn", 0.2582, 0.4316, 0.8346], ["O", 0.3763, 0.2726, 0.9176], ["Zn", 0.0029, 0.1249, 0.8455], ["O", 0.537, 0.2032, 0.8099], ["O", 0.475, 0.913, 0.6222], ["O", 0.5413, 0.845, 0.8872], ["Zn", 0.3022, 0.2561, 0.7673], ["O", 0.9596, 0.3443, 0.6562], ["Zn", 0.3542, 0.1223, 0.5672], ["O", 0.9306, 0.7413, 0.6988], ["O", 0.0333, 0.1943, 0.5532], ["O", 0.4176, 0.6311, 0.8452], ["Zn", 0.1442, 0.5096, 0.5347]]}, "structure_after_r2scan": {"lattice_angstrom": [[13.113, 0.0, 0.0], [0.0, 13.113, 0.0], [0.0, 0.0, 34.867]], "sites_fractional": [["In", 0.0242, 0.0313, 0.4563], ["In", 0.2548, 0.2516, 0.4779], ["In", 0.9921, 0.5009, 0.4646], ["In", 0.2196, 0.7031, 0.467], ["In", 0.5258, 0.0056, 0.4886], ["In", 0.7315, 0.2093, 0.472], ["In", 0.5747, 0.5183, 0.4807], ["In", 0.7626, 0.7573, 0.4622], ["Sb", 0.1374, 0.3785, 0.4224], ["Sb", 0.3803, 0.1134, 0.4334], ["Sb", 0.1279, 0.8655, 0.4224], ["Sb", 0.392, 0.6118, 0.4315], ["Sb", 0.6259, 0.363, 0.4274], ["Sb", 0.8699, 0.1296, 0.4166], ["Sb", 0.6195, 0.8836, 0.4272], ["Sb", 0.8681, 0.6175, 0.4163], ["In", 0.0085, 0.2603, 0.3757], ["In", 0.2564, 0.0013, 0.3787], ["In", 0.9982, 0.75, 0.3747], ["In", 0.2589, 0.505, 0.3771], ["In", 0.4901, 0.2411, 0.3797], ["In", 0.7453, 0.9949, 0.3751], ["In", 0.4962, 0.7488, 0.3794], ["In", 0.7404, 0.4871, 0.3748], ["Sb", 0.125, 0.125, 0.3291], ["Sb", 0.375, 0.375, 0.3291], ["Sb", 0.125, 0.625, 0.3291], ["Sb", 0.375, 0.875, 0.3291], ["Sb", 0.625, 0.125, 0.3291], ["Sb", 0.875, 0.375, 0.3291], ["Sb", 0.625, 0.625, 0.3291], ["Sb", 0.875, 0.875, 0.3291], ["In", 0.0, 0.0, 0.2821], ["In", 0.25, 0.25, 0.2821], ["In", 0.0, 0.5, 0.2821], ["In", 0.25, 0.75, 0.2821], ["In", 0.5, 0.0, 0.2821], ["In", 0.75, 0.25, 0.2821], ["In", 0.5, 0.5, 0.2821], ["In", 0.75, 0.75, 0.2821], ["Sb", 0.125, 0.375, 0.2351], ["Sb", 0.375, 0.125, 0.2351], ["Sb", 0.125, 0.875, 0.2351], ["Sb", 0.375, 0.625, 0.2351], ["Sb", 0.625, 0.375, 0.2351], ["Sb", 0.875, 0.125, 0.2351], ["Sb", 0.625, 0.875, 0.2351], ["Sb", 0.875, 0.625, 0.2351], ["In", 0.0, 0.25, 0.188], ["In", 0.25, 0.0, 0.188], ["In", 0.0, 0.75, 0.188], ["In", 0.25, 0.5, 0.188], ["In", 0.5, 0.25, 0.188], ["In", 0.75, 0.0, 0.188], ["In", 0.5, 0.75, 0.188], ["In", 0.75, 0.5, 0.188], ["Sb", 0.125, 0.125, 0.141], ["Sb", 0.375, 0.375, 0.141], ["Sb", 0.125, 0.625, 0.141], ["Sb", 0.375, 0.875, 0.141], ["Sb", 0.625, 0.125, 0.141], ["Sb", 0.875, 0.375, 0.141], ["Sb", 0.625, 0.625, 0.141], ["Sb", 0.875, 0.875, 0.141], ["In", 0.0046, 0.9938, 0.0899], ["In", 0.2521, 0.2475, 0.0922], ["In", 0.995, 0.5061, 0.0943], ["In", 0.2416, 0.759, 0.0931], ["In", 0.4945, 0.0039, 0.0942], ["In", 0.754, 0.2453, 0.0948], ["In", 0.4958, 0.5039, 0.0945], ["In", 0.7455, 0.7587, 0.0912], ["Sb", 0.1219, 0.3836, 0.0481], ["Sb", 0.3614, 0.1104, 0.0425], ["Sb", 0.1067, 0.8523, 0.0398], ["Sb", 0.3731, 0.6342, 0.0462], ["Sb", 0.6274, 0.3763, 0.0524], ["Sb", 0.8665, 0.1224, 0.0422], ["Sb", 0.6355, 0.9048, 0.0465], ["Sb", 0.8739, 0.6266, 0.0435], ["In", 0.973, 0.2815, 0.0046], ["In", 0.2507, 0.9594, 0.9935], ["In", 0.9771, 0.6826, 0.975], ["In", 0.211, 0.5433, 0.0051], ["In", 0.5136, 0.2356, 0.0111], ["In", 0.7159, 0.0602, 0.9838], ["In", 0.4842, 0.7927, 0.0096], ["In", 0.7602, 0.4797, 0.0026], ["O", 0.958, 0.9564, 0.7241], ["Zn", 0.4656, 0.85, 0.8389], ["Zn", 0.4828, 0.273, 0.707], ["O", 0.5219, 0.9832, 0.8309], ["O", 0.9151, 0.0167, 0.8041], ["O", 0.8794, 0.4166, 0.8027], ["Ta", 0.7, 0.8121, 0.9477], ["Zn", 0.1649, 0.2696, 0.5636], ["O", 0.5176, 0.4843, 0.5382], ["Zn", 0.2761, 0.378, 0.7053], ["O", 0.18, 0.7174, 0.7208], ["O", 0.734, 0.7886, 0.6493], ["O", 0.9484, 0.3787, 0.4991], ["O", 0.6751, 0.0313, 0.5953], ["Zn", 0.388, 0.1424, 0.6547], ["Zn", 0.9033, 0.4106, 0.926], ["O", 0.5709, 0.8765, 0.5331], ["O", 0.2067, 0.6873, 0.8033], ["Zn", 0.1948, 0.8531, 0.7018], ["O", 0.0481, 0.7987, 0.5499], ["O", 0.5932, 0.1815, 0.7113], ["Zn", 0.3068, 0.3025, 0.622], ["O", 0.1083, 0.1976, 0.8765], ["Zn", 0.5682, 0.0232, 0.6335], ["O", 0.3688, 0.0308, 0.6888], ["O", 0.2359, 0.7992, 0.5139], ["Zn", 0.6152, 0.7292, 0.867], ["O", 0.6931, 0.5272, 0.9538], ["O", 0.8272, 0.8874, 0.9346], ["O", 0.86, 0.2057, 0.8277], ["Zn", 0.5606, 0.9834, 0.9009], ["O", 0.7666, 0.937, 0.8502], ["Zn", 0.0557, 0.7279, 0.8233], ["Zn", 0.2957, 0.6342, 0.5859], ["O", 0.4241, 0.3366, 0.9792], ["Zn", 0.1107, 0.2334, 0.6547], ["O", 0.7446, 0.7756, 0.5663], ["Zn", 0.5304, 0.5531, 0.6178], ["Ta", 0.9772, 0.3329, 0.7123], ["O", 0.1298, 0.6976, 0.8727], ["O", 0.8663, 0.1521, 0.5984], ["Zn", 0.8922, 0.5749, 0.6833], ["O", 0.9632, 0.0424, 0.8939], ["O", 0.542, 0.1234, 0.8958], ["Zn", 0.7169, 0.4414, 0.6588], ["O", 0.3182, 0.8824, 0.7393], ["O", 0.7305, 0.7345, 0.9025], ["Zn", 0.9354, 0.8102, 0.7415], ["O", 0.84, 0.1912, 0.5159], ["Ta", 0.9616, 0.0549, 0.6854], ["Zn", 0.7388, 0.2116, 0.6969], ["Ta", 0.2448, 0.6033, 0.7549], ["O", 0.3749, 0.8682, 0.9751], ["Zn", 0.4608, 0.7552, 0.6195], ["Zn", 0.776, 0.3858, 0.7603], ["Ta", 0.8686, 0.885, 0.819], ["O", 0.1072, 0.6055, 0.4928], ["O", 0.2884, 0.5328, 0.7077], ["Zn", 0.4934, 0.5164, 0.8672], ["O", 0.1335, 0.3381, 0.6943], ["O", 0.5117, 0.1594, 0.6255], ["Ta", 0.193, 0.8215, 0.563], ["O", 0.0066, 0.1732, 0.7164], ["O", 0.2916, 0.5319, 0.545], ["Zn", 0.0325, 0.6371, 0.6035], ["Ta", 0.8035, 0.3375, 0.8475], ["O", 0.393, 0.5992, 0.6222], ["O", 0.0033, 0.0145, 0.5168], ["O", 0.8414, 0.9805, 0.5557], ["Zn", 0.078, 0.6409, 0.697], ["O", 0.8029, 0.8197, 0.7774], ["Zn", 0.0661, 0.4338, 0.6299], ["Zn", 0.8944, 0.8073, 0.6557], ["O", 0.2534, 0.2861, 0.8169], ["Ta", 0.3872, 0.4242, 0.538], ["Zn", 0.0367, 0.9513, 0.9278], ["O", 0.106, 0.5484, 0.7557], ["O", 0.8399, 0.2878, 0.726], ["O", 0.9093, 0.6323, 0.9214], ["Ta", 0.5889, 0.0402, 0.7319], ["O", 0.3373, 0.0988, 0.859], ["O", 0.1638, 0.0137, 0.946], ["Zn", 0.4232, 0.8011, 0.9284], ["Zn", 0.1169, 0.2056, 0.7608], ["Zn", 0.804, 0.0301, 0.6236], ["Zn", 0.6088, 0.1288, 0.5576], ["O", 0.1281, 0.625, 0.9624], ["O", 0.2835, 0.1366, 0.6151], ["Ta", 0.0128, 0.4714, 0.7901], ["O", 0.2534, 0.1706, 0.5334], ["O", 0.0138, 0.841, 0.7879], ["Zn", 0.4499, 0.9094, 0.566], ["Zn", 0.7533, 0.5752, 0.9059], ["Zn", 0.0378, 0.2702, 0.4987], ["O", 0.8256, 0.3794, 0.5802], ["O", 0.9357, 0.8019, 0.8549], ["O", 0.3702, 0.2926, 0.671], ["O", 0.1666, 0.3564, 0.5188], ["O", 0.6378, 0.2761, 0.5652], ["O", 0.5272, 0.5574, 0.6801], ["Ta", 0.3674, 0.4011, 0.9388], ["O", 0.344, 0.7987, 0.5792], ["O", 0.2419, 0.4531, 0.9555], ["O", 0.1601, 0.992, 0.7285], ["Zn", 0.773, 0.5902, 0.522], ["Ta", 0.6917, 0.4112, 0.5652], ["O", 0.8979, 0.7002, 0.6124], ["Zn", 0.8974, 0.7767, 0.9065], ["O", 0.7049, 0.4635, 0.7198], ["O", 0.6351, 0.9473, 0.9498], ["Zn", 0.8154, 0.9959, 0.8973], ["O", 0.6985, 0.0584, 0.7634], ["O", 0.0722, 0.0941, 0.6498], ["O", 0.0435, 0.3358, 0.7623], ["O", 0.7319, 0.5635, 0.5771], ["O", 0.9144, 0.9479, 0.6466], ["Ta", 0.9106, 0.1131, 0.5492], ["Zn", 0.6549, 0.2009, 0.9177], ["O", 0.9362, 0.4703, 0.723], ["O", 0.6207, 0.1844, 0.9728], ["O", 0.827, 0.4688, 0.8763], ["Zn", 0.3784, 0.6165, 0.6777], ["Zn", 0.6474, 0.835, 0.6891], ["O", 0.8744, 0.3874, 0.9779], ["O", 0.0495, 0.5005, 0.5777], ["O", 0.4742, 0.4087, 0.8332], ["Zn", 0.7029, 0.9194, 0.5597], ["O", 0.033, 0.8111, 0.9407], ["O", 0.5738, 0.7599, 0.8144], ["O", 0.2518, 0.5303, 0.8732], ["Ta", 0.4259, 0.0751, 0.8158], ["O", 0.3022, 0.7299, 0.9099], ["Zn", 0.5924, 0.2759, 0.6219], ["Zn", 0.359, 0.9014, 0.6545], ["Zn", 0.1227, 0.1417, 0.9269], ["Zn", 0.1408, 0.0737, 0.5309], ["O", 0.5532, 0.7369, 0.9569], ["Zn", 0.0519, 0.9869, 0.7719], ["O", 0.1812, 0.9657, 0.5701], ["O", 0.4079, 0.3557, 0.7412], ["O", 0.8316, 0.11, 0.6764], ["O", 0.2982, 0.5008, 0.7872], ["Ta", 0.6146, 0.574, 0.7207], ["O", 0.4544, 0.5059, 0.9245], ["Zn", 0.6067, 0.7334, 0.5443], ["Zn", 0.9344, 0.8838, 0.5331], ["O", 0.7025, 0.338, 0.8046], ["Zn", 0.4412, 0.4492, 0.7826], ["O", 0.7772, 0.1134, 0.9288], ["O", 0.4678, 0.052, 0.5459], ["O", 0.5658, 0.8848, 0.7395], ["O", 0.3747, 0.6912, 0.7572], ["Zn", 0.6584, 0.8014, 0.7725], ["O", 0.7212, 0.298, 0.6515], ["O", 0.1673, 0.6983, 0.5942], ["O", 0.6097, 0.5903, 0.8832], ["O", 0.0205, 0.2161, 0.9542], ["Zn", 0.8526, 0.2804, 0.6234], ["O", 0.4196, 0.763, 0.6749], ["O", 0.7566, 0.7564, 0.9887], ["Ta", 0.2758, 0.6773, 0.8588], ["Zn", 0.91, 0.1736, 0.9219], ["Zn", 0.9337, 0.4455, 0.5485], ["O", 0.9121, 0.5734, 0.5182], ["O", 0.1109, 0.1568, 0.4763], ["O", 0.8909, 0.7921, 0.4935], ["O", 0.2596, 0.1798, 0.7414], ["O", 0.9837, 0.594, 0.8198], ["Zn", 0.4178, 0.188, 0.8906], ["O", 0.3772, 0.3597, 0.4921], ["Zn", 0.1838, 0.0222, 0.6242], ["O", 0.1633, 0.3258, 0.6144], ["O", 0.0306, 0.5625, 0.6553], ["Zn", 0.0566, 0.3325, 0.8753], ["Zn", 0.1553, 0.5275, 0.9169], ["Zn", 0.8003, 0.1133, 0.7942], ["O", 0.5416, 0.5528, 0.7655], ["Zn", 0.4409, 0.8062, 0.727], ["O", 0.6555, 0.6565, 0.4987], ["Zn", 0.2834, 0.8151, 0.7855], ["Zn", 0.96, 0.5634, 0.8736], ["O", 0.383, 0.3289, 0.5768], ["O", 0.906, 0.2937, 0.8881], ["O", 0.4581, 0.0617, 0.7557], ["Zn", 0.9937, 0.6951, 0.5144], ["O", 0.7624, 0.5776, 0.656], ["O", 0.09, 0.4181, 0.8291], ["O", 0.6067, 0.4316, 0.6136], ["Zn", 0.2084, 0.157, 0.8376], ["Zn", 0.5688, 0.5935, 0.9402], ["O", 0.0963, 0.1084, 0.8022], ["Zn", 0.1581, 0.7458, 0.9259], ["O", 0.5839, 0.6871, 0.5999], ["O", 0.7061, 0.4461, 0.5135], ["O", 0.2152, 0.8946, 0.6499], ["O", 0.3264, 0.8135, 0.8373], ["O", 0.3014, 0.0232, 0.7928], ["O", 0.6849, 0.2949, 0.8756], ["Ta", 0.7531, 0.6855, 0.6099], ["Ta", 0.2944, 0.0381, 0.7371], ["Zn", 0.5764, 0.3064, 0.831], ["O", 0.6396, 0.109, 0.5027], ["O", 0.6606, 0.7088, 0.7246], ["O", 0.0342, 0.4569, 0.9042], ["O", 0.6304, 0.9871, 0.6827], ["Zn", 0.4752, 0.6596, 0.7969], ["Zn", 0.2501, 0.423, 0.8344], ["O", 0.346, 0.305, 0.9013], ["Zn", 0.9887, 0.122, 0.8433], ["O", 0.4786, 0.2067, 0.8092], ["O", 0.4757, 0.9134, 0.6213], ["O", 0.5226, 0.8445, 0.8908], ["Zn", 0.3453, 0.2672, 0.7777], ["O", 0.965, 0.3297, 0.6549], ["Zn", 0.3593, 0.1282, 0.5672], ["O", 0.9398, 0.7202, 0.6988], ["O", 0.0374, 0.1873, 0.5533], ["O", 0.4096, 0.6275, 0.8443], ["Zn", 0.1456, 0.4991, 0.5331]]}, "definitions": "The barrier for holes is the channel's valence edge less the insulator's, and that for electrons is the insulator's conduction edge less the channel's. By our own rule, the glass's valence edge passes over one filled level for every 20 anions, which in oxides usually puts it 0.2 to 0.7 eV under the highest, and with nitrogen can put it further. Its conduction edge passes over up to as many empty levels that are spread over fewer than ten atoms.", "notes_on_the_results": {"caveats": ["The channel has next to no gap in this calculation, and any that the real one has would lower the barrier for electrons."]}, "run_times": ["r²SCAN and HSE06 on the channel's crystal in our DFT code (8 atoms): 59 s on 16 vCPUs (AMD EPYC).", "melt, quench and vibrations of the glass with PET-MAD, 6 runs (115 atoms): 2,824 to 3,117 s each on 4 vCPUs (AMD EPYC).", "r²SCAN relaxation of the glass in our DFT code, 6 runs (115 atoms): 147 to 1,244 s each on 16 vCPUs (AMD EPYC, Intel Xeon).", "levels of the glass in our DFT code, once with HSE06 and twice with dielectric-dependent PBE0, 6 runs (115 atoms): 307 to 850 s each on 16 vCPUs (AMD EPYC, Intel Xeon).", "melt and quench of the insulator on the channel with PET-MAD, 10 runs (307 atoms): 701 to 1,965 s each on 16 vCPUs (AMD EPYC, Intel Xeon).", "r²SCAN relaxation of the stack in our DFT code, 10 runs (307 atoms): 619 to 1,756 s each on 16 vCPUs (AMD EPYC, Intel Xeon)."]}